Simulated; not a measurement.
{"material": "Pm-3m Ni₃Si(100) on Pnma NiGe(001)", "family": "joints between two conductors", "design": {"substrate": "NiGe", "film": "Ni3Si", "fit": 1}, "method": "One abrupt interface between two stoichiometric slabs in vacuum, at 0 K, with the film strained to the substrate. Indices are on the axes of each space group's standard setting. Each crystal was relaxed beforehand in r²SCAN+rVV10 in VASP. The learned potential PET-MAD ranked its faces and endings, and with D3 chose the arrangement, and but for magnetic metals and some other magnets set the film's thinning and inner displacements and each slab's far face, which DFT holds as they are. r²SCAN+rVV10 in our DFT code (PAW, 480 eV, dipole correction) relaxed up to 6 Å on each side of the interface, and the same atoms of each slab alone, for up to three pairs of endings. The values are those of the pair with the highest work of separation less the cost of its two cuts, which is the potential's less what the bare slabs gain in DFT.", "check_against_measurements": {"summary": "The works were compared with published values for 30 pairs. The 6 pairs of solid elements, whose values rest on estimated surface energies, were 0.27 J/m² off (root mean square), but the 24 of a metal on a carbide, nitride or boride, mostly measured as liquid drops and then raised by 28% (the median by which the solid metals' calculated surface energies exceed their liquids' measured surface tensions), were 1.3 J/m² too high on average, and their differences hardly beat predicting none (1.15 against 1.26 J/m²). The work functions of 41 faces, nearly all of elements, were 0.31 eV off, and 0.11 eV too low on average. Works between other compounds, and the distance, are unchecked. About a fifth of the library was added after this comparison: most of its magnets, ordered alloys and semimetals, every crystal of over 24 atoms, and those with Pr, Nd or a noble gas.", "properties": {"work of separation": {"bar": "missed, with an error in a change of 1.18 J/m², against a bar of 0.45 and 1.44 for predicting no change", "least_change_taken_as_resolved": "1.45 J/m²"}, "contact potential": {"bar": "missed, with an error in a change of 0.41 eV, against a bar of 0.30 and 0.82 for predicting no change", "least_change_taken_as_resolved": "0.45 eV"}}}, "warnings": ["Nothing tests how far the two crystals would react in time, or whether this interface could be grown. Other faces, endings or oxygen contents can give very different values."], "caution": "Some of these results are doubtful; see the notes after them.", "substrate": {"formula": "NiGe", "space_group": "Pnma", "lattice_lengths_A": [5.315, 3.426, 5.777], "face": "(001)", "cells_in_the_ending": 1, "outer_planes_before_relaxing": "Ge, Ni at 0.6 Å, Ni at 1.3 Å, Ge at 1.9 Å", "on_the_relaxed_bare_face": "each element's outermost atom lies at a depth of 0.0 Å for Ge and 0.7 Å for Ni", "bare_work_function_eV": 4.58}, "film": {"formula": "Ni3Si", "space_group": "Pm-3m", "lattice_lengths_A": [3.458, 3.458, 3.458], "face": "(100)", "cells_in_the_ending": 1, "outer_planes_before_relaxing": "Ni₂, NiSi at 1.7 Å", "on_the_relaxed_bare_face": "each element's outermost atom lies at a depth of 0.0 Å for Ni and 1.6 Å for Si", "note": "The lattice lengths are the unstrained crystal's, and the bare levels the strained film's.", "bare_work_function_eV": 5.0}, "fit": "3 cells of Ni₃Si(100) on 2 of NiGe(001), with [010] along [010], in 36.4 Å² and 80 atoms; the film is strained by +2.5% and −0.9% in the plane and −0.6% along its normal", "values": {"work_of_separation_J_per_m2": 4.03, "shortest_distance_across_A": 2.31, "contact_potential_eV": 0.42}, "standard_errors": {}, "definitions": {"work_of_separation_J_per_m2": "The energy to part the interface into two relaxed slabs, with the film still strained.", "shortest_distance_across_A": "The shortest distance between an atom of the substrate and one of the film.", "contact_potential_eV": "The film's work function less the substrate's, on the bare faces that join."}, "search": ["the learned potential PET-MAD, with D3's dispersion, relaxed 32 placings of 2 pairs of endings, and has a work of separation of 3.95 J/m² for this one", "NiGe ends, before relaxing and in one cell of its face, in Ge, Ni at 0.6 Å, Ni at 1.3 Å, Ge at 1.9 Å", "Ni₃Si ends, before relaxing and in one cell of its face, in Ni₂, NiSi at 1.7 Å"], "other_endings": ["in the same DFT with Ni₃Si ending in NiSi, Ni₂ at 1.7 Å, which ranks 1.27 J/m² behind: contact potential −0.06 eV and work of separation 2.75 J/m², with a bare work function of 4.52 eV for Ni₃Si and Ni–Ge nearest across (its joined cell's furthest atom, of Ni, moved 0.36 Å)"], "bonding": "shortest distance across 2.31 Å (Ni–Ge, the film's atom first); contacts within 1.17 times their covalent radii and 0.7 Å of both atoms' shortest: Ni–Ge 33.0 per nm² at 2.31–2.57 Å, Ni–Ni 33.0 per nm² at 2.42–2.75 Å", "structure": {"cell_A": [[3.426, 0.0, 0.0], [0.0, 10.63, 0.0], [0.0, 0.0, 38.4]], "symbols": "Ge Ni Ni Ge Ge Ni Ni Ge Ge Ni Ni Ge Ge Ni Ni Ge Ge Ni Ni Ge Ge Ni Ni Ge Ge Ni Ni Ge Ge Ni Ni Ge Ni Si Ni Ni Ni Si Ni Ni Ni Si Ni Ni Ni Si Ni Ni Ni Si Ni Ni Ni Si Ni Ni Ni Si Ni Ni Ni Si Ni Ni Ni Si Ni Ni Ni Si Ni Ni Ni Si Ni Ni Ni Si Ni Ni", "substrate_atoms": 32, "positions_from_the_learned_potential_A": [[0.86, 1.62, 7.31], [2.57, 0.12, 7.86], [2.57, 2.71, 8.44], [0.86, 4.29, 8.96], [2.57, 1.05, 10.07], [0.86, 2.65, 10.64], [0.86, 5.28, 11.29], [2.57, 3.68, 11.92], [0.86, 1.64, 12.92], [2.57, 10.56, 13.57], [2.57, 2.8, 14.07], [0.86, 4.65, 14.84], [2.57, 1.05, 15.61], [0.86, 2.69, 15.96], [0.86, 4.84, 17.22], [2.57, 3.04, 17.46], [0.86, 6.93, 7.31], [2.57, 5.44, 7.86], [2.57, 8.03, 8.44], [0.86, 9.6, 8.96], [2.57, 6.37, 10.07], [0.86, 7.96, 10.64], [0.86, 10.6, 11.29], [2.57, 8.99, 11.92], [0.86, 6.96, 13.02], [2.57, 5.37, 13.44], [2.57, 7.74, 14.56], [0.86, 9.39, 14.78], [2.57, 6.5, 17.11], [0.86, 8.25, 16.87], [0.86, 0.74, 17.29], [2.57, 9.8, 17.51], [0.86, 4.63, 31.09], [2.57, 6.4, 30.96], [2.57, 4.63, 29.36], [0.86, 6.4, 29.35], [0.86, 4.63, 27.64], [2.58, 6.4, 27.62], [2.57, 4.63, 25.93], [0.86, 6.4, 25.93], [0.86, 4.63, 24.21], [2.57, 6.4, 24.21], [2.57, 4.63, 22.49], [0.86, 6.39, 22.52], [0.86, 4.66, 20.78], [2.57, 6.4, 20.79], [2.57, 4.71, 19.09], [0.86, 6.44, 19.01], [0.86, 1.09, 31.09], [2.57, 2.86, 30.96], [2.57, 1.09, 29.36], [0.86, 2.86, 29.35], [0.86, 1.09, 27.64], [2.58, 2.86, 27.62], [2.57, 1.09, 25.93], [0.86, 2.86, 25.93], [0.86, 1.09, 24.21], [2.57, 2.86, 24.21], [2.57, 1.09, 22.5], [0.86, 2.87, 22.5], [0.86, 1.11, 20.8], [2.57, 2.88, 20.79], [2.57, 1.09, 19.09], [0.86, 2.87, 19.08], [0.86, 8.17, 31.09], [2.57, 9.95, 30.96], [2.57, 8.17, 29.36], [0.86, 9.95, 29.35], [0.86, 8.17, 27.64], [2.58, 9.94, 27.62], [2.57, 8.17, 25.93], [0.86, 9.94, 25.93], [0.86, 8.17, 24.21], [2.57, 9.94, 24.21], [2.57, 8.17, 22.5], [0.86, 9.94, 22.49], [0.86, 8.12, 20.79], [2.57, 9.94, 20.83], [2.57, 8.1, 19.04], [0.86, 9.89, 19.21]], "relaxed_positions_A": [[0.86, 1.62, 7.31], [2.57, 0.12, 7.86], [2.57, 2.71, 8.44], [0.86, 4.29, 8.96], [2.57, 1.05, 10.07], [0.86, 2.65, 10.64], [0.86, 5.28, 11.29], [2.57, 3.68, 11.92], [0.86, 1.64, 12.94], [2.57, 10.56, 13.6], [2.57, 2.82, 14.07], [0.86, 4.73, 14.91], [2.57, 1.09, 15.62], [0.86, 2.74, 15.96], [0.86, 4.83, 17.33], [2.57, 3.02, 17.52], [0.86, 6.93, 7.31], [2.57, 5.44, 7.86], [2.57, 8.03, 8.44], [0.86, 9.6, 8.96], [2.57, 6.37, 10.07], [0.86, 7.96, 10.64], [0.86, 10.6, 11.29], [2.57, 8.99, 11.92], [0.86, 6.94, 12.93], [2.57, 5.38, 13.46], [2.57, 7.92, 14.2], [0.86, 9.41, 14.93], [2.57, 6.46, 17.32], [0.86, 8.24, 17.11], [0.86, 0.81, 17.36], [2.57, 9.85, 17.6], [0.86, 4.64, 31.2], [2.57, 6.41, 31.07], [2.57, 4.64, 29.47], [0.86, 6.41, 29.46], [0.86, 4.64, 27.75], [2.57, 6.41, 27.73], [2.57, 4.64, 26.04], [0.86, 6.41, 26.04], [0.86, 4.64, 24.32], [2.57, 6.41, 24.32], [2.57, 4.63, 22.6], [0.86, 6.4, 22.61], [0.86, 4.66, 20.88], [2.57, 6.41, 20.9], [2.57, 4.7, 19.18], [0.86, 6.44, 19.14], [0.86, 1.09, 31.2], [2.57, 2.87, 31.07], [2.57, 1.09, 29.47], [0.86, 2.87, 29.46], [0.86, 1.09, 27.75], [2.57, 2.86, 27.73], [2.57, 1.09, 26.04], [0.86, 2.86, 26.04], [0.86, 1.09, 24.32], [2.57, 2.86, 24.32], [2.57, 1.1, 22.6], [0.86, 2.87, 22.6], [0.86, 1.11, 20.89], [2.57, 2.88, 20.89], [2.57, 1.1, 19.17], [0.86, 2.88, 19.17], [0.86, 8.18, 31.2], [2.57, 9.95, 31.07], [2.57, 8.18, 29.47], [0.86, 9.95, 29.46], [0.86, 8.18, 27.75], [2.57, 9.95, 27.73], [2.57, 8.18, 26.04], [0.86, 9.95, 26.04], [0.86, 8.18, 24.32], [2.57, 9.95, 24.32], [2.57, 8.18, 22.61], [0.86, 9.95, 22.6], [0.86, 8.14, 20.89], [2.57, 9.95, 20.93], [2.57, 8.12, 19.14], [0.86, 9.91, 19.28]], "largest_force_eV_per_A": 0.044}, "notes_on_the_results": {"warnings": ["The joined cell has rearranged, moving an atom of Ge in NiGe by 1.5 Å, and another search could end elsewhere."]}, "run_times": ["structure search with the learned potential PET-MAD and D3 (80 atoms): 138 s on 16 vCPUs (AMD EPYC).", "r²SCAN+rVV10 relaxation of a slab in our DFT code, 5 runs (32 to 80 atoms): 53 to 437 s each on 16 vCPUs (AMD EPYC, Intel Xeon).", "r²SCAN+rVV10 single point of a slab in our DFT code, 5 runs (32 to 80 atoms): 43 to 326 s each on 16 vCPUs (AMD EPYC, Intel Xeon)."]}